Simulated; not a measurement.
{"subject": "Diffusion of one Mo adatom on one layer of pseudomorphic Pt on Ir(111)", "series": ["Adatoms on one layer of pseudomorphic Pt on Ir(111), in which the adatom changes", "Mo adatoms on Ir(111), with a pseudomorphic cap beneath them, in which the cap changes"], "substrate": "The cell has Ir₄₈Pt₁₆ and one adatom, in 10.84 × 10.84 Å at 60°, and is 22.1 Å high. It was cut from the fcc crystal (a = 3.834 Å in r²SCAN+rVV10), with close-packed rows along x, and its lowest 32 atoms are held. The added element's arrangement is a chosen model, begun on the sites that continue the metal's own stacking, and wasn't compared with others, such as mixed, clustered or misfitted ones. The clean slab was relaxed in each semilocal method, also from one random shake, which found nothing lower by over 0.02 eV. No other reconstruction was tried, whatever the real face does.", "method": {"r²SCAN+rVV10": "Plane-wave PAW in the DFT code, with a cutoff of 570 eV (the middle of a smooth one), 3 × 3 k-points centred on Γ, Gaussian smearing of 0.15 eV extrapolated to zero, and a dipole correction. Spin is collinear, with a free moment. Each site and saddle is converged to 0.03 eV/Å on DFT's own forces, and each saddle's DFT curvature along its path is negative or nearly zero, unless a doubt says otherwise. Forces had an SCF tolerance of 1e-6 eV an atom, which is looser than the default. Each energy had the default, and the program's search for lower electronic states.", "PBEsol": "Converged in the same way at its own lattice constant (-0.1%), with a cutoff of 420 eV. r²SCAN+rVV10's points didn't give its barriers, so it had a search of its own, from those paths.", "RPBE": "Converged in the same way at its own lattice constant (+1.4%), with a cutoff of 420 eV. Its points began at r²SCAN+rVV10's, and it had no search of its own for other sites or paths.", "search": "The learned potential PET-MAD-S v1.6.0 and then PET-OMat-S v1.0.0, corrected to this case's 19 r²SCAN+rVV10 points, proposed the structures. From 6 unlike places it found 2 sites and traced 1 path between sites, and 4 exchanges with one surface atom, of which DFT followed the lowest if it came within about 0.6 eV of the hops. Every energy here is DFT's, but which sites a saddle joins, and the stability of each point in other directions, rest on that corrected potential. An exchange that DFT didn't follow can still end far below the adatom's lowest site.", "left_out": "The energies have no zero-point or thermal part, and no spin–orbit coupling. The cell is neutral, and the surface has no defects but those named."}, "known_errors": ["No measurement on a strained, capped, alloyed or partly covered metal was compared. Against 87 measured barriers on flat faces, mostly of metals, r²SCAN+rVV10's median error is 26% (0.08 eV), more often too high than too low, which misses our mark of 20%. Between cases that share an adatom or a substrate and differ by over 0.1 eV, it has the right order in 169 of 186 pairs, with a mean error of 47% of the mean difference. The measurements have errors too, and those of different laboratories sometimes differ severalfold. On the 67 that all three have, the median errors are 25% in r²SCAN+rVV10, 26% in PBEsol and 19% in RPBE.", "Against 26 measured adsorption energies of metal atoms, nearly all on metals, r²SCAN+rVV10's median error is 26% (0.53 eV; always guessing the measured median gives 15%), and it binds too strongly in 21. That misses our mark of 10%.", "A harder search from other starts, begun on another potential, was made for 24 random cases of this sort. It changed none of 31 barriers by over 0.03 eV, and 2 more had a value in only one of the searches. Rearranged structures are only met by chance, and it met one over 0.1 eV below the usual search's lowest in 1 of those cases. In one its lowest site was 1.6 eV (20%) higher.", "In 15 random cases on flat metals, two more layers with a finer k-mesh and more vacuum changed barriers by a mean of 0.01 eV (2% of their mean size) and at most 0.03 eV, and adsorption energies by a mean of 0.04 eV (1% or less of their mean size) and at most 0.14 eV. In 1 case the larger cell gave no barrier. In one more the two cells' lowest sites were unlike structures, 2.8 eV apart.", "In 11 random cases on flat metals, a wider cell changed barriers by a mean of 0.01 eV (3% of their mean size) and at most 0.07 eV, and adsorption energies by a mean of 0.04 eV (1% of their mean size) and at most 0.11 eV. In one more the two cells' lowest sites were unlike structures, 1.1 eV apart."], "meanings": "An adsorption energy is from the clean slab and the free atom, and is negative where the atom binds. A barrier for hopping is the highest saddle on the lowest route that was found from the adatom's lowest site to a copy of it, less that site's energy. A structure counts as rearranged, and not as a site, if an atom of the slab has left its place, or if the adatom lies over 2 Å below where it would touch the slab from above (by covalent radii).", "energies_eV": {"barrier for hopping, in the easiest direction": {"r²SCAN+rVV10": 0.157, "PBEsol": 0.219, "RPBE": 0.147}, "adsorption energy": {"r²SCAN+rVV10": -3.496, "PBEsol": -4.144, "RPBE": -2.965}}, "agreement_between_methods": ["The barrier for hopping spans 0.072 eV among these 3 methods, or 41% of their mean size.", "The adsorption energy spans 1.179 eV among these 3 methods, or 33% of their mean size.", "They agree on the sign of each energy that more than one of them gives."], "rates_per_second": {"about": "At 25, 100, 250 and 400 °C, for crossing one copy of that saddle from the site that its barrier counts from, by transition-state theory with no tunnelling or recrossing. Every method takes r²SCAN+rVV10's prefactors, which treat the adatom alone, on a held slab, as a quantum harmonic oscillator. The prefactors haven't been checked against measurements, and an error of 0.1 eV in a barrier changes a rate 49-fold at 25 °C and 5.6-fold at 400 °C.", "hopping, in the easiest direction": {"prefactor": "2.0e12, 2.0e12, 2.0e12, 2.0e12 (from vibrations of 2.5, 2.5 and 4.9 THz at the site, and 3.1 and 4.7 THz across the saddle)", "note": "The barrier is under 3 kT from 400 °C in r²SCAN+rVV10 and RPBE. The motion is then no longer by separate hops, and the rate is only a scale.", "r²SCAN+rVV10": "4.4e9, 1.5e10, 6.1e10, 1.3e11", "PBEsol": "3.9e8, 2.2e9, 1.5e10, 4.5e10", "RPBE": "6.5e9, 2.1e10, 7.6e10, 1.6e11", "fastest_over_slowest": "16, 9.4, 4.9, 3.5"}}, "routes_in_r²SCAN+rVV10": {"barrier for hopping, in the easiest direction": "Routes of this height span the whole plane. On the corrected potential one of them has 2 moves, of 1.6 and 1.6 Å, and advances by (-2.7, 0.0) Å."}, "sites_and_saddles_in_r²SCAN+rVV10": {"lowest site": {"place": "an fcc hollow (above no atom of the second layer)", "nearest_neighbours_A": "3 Pt at 2.59", "height_over_the_clean_slab's_outermost_atom_A": 2.09, "most_displaced_atom_of_the_slab": "Pt, by 0.04 Å", "adatom's_Bader_charge_e": 0.82, "adatom's_Hirshfeld_moment_muB": 3.38, "cell's_moment_muB": 3.39, "change_in_the_work_function_eV": -1.09, "atoms_around_the_adatom_A": "Mo 0.00 0.00 0.00; Pt 1.37 -0.79 -2.05; Pt 0.00 1.58 -2.05; Pt -1.37 -0.79 -2.05; Pt 2.72 1.57 -2.07; Pt 0.00 -3.14 -2.07; Pt -2.72 1.57 -2.07"}, "saddle of the hop": {"energy_over_the_lowest_site_eV": 0.157, "place": "a bridge", "nearest_neighbours_A": "2 Pt at 2.53", "height_over_the_clean_slab's_outermost_atom_A": 2.1, "most_displaced_atom_of_the_slab": "Pt, by 0.08 Å", "adatom's_Bader_charge_e": 0.8, "adatom's_Hirshfeld_moment_muB": 3.56, "cell's_moment_muB": 3.08, "change_in_the_work_function_eV": -1.03, "adatom's_rough_share_of_the_motion_along_the_path": 0.96, "atoms_around_the_adatom_A": "Mo 0.00 0.00 0.00; Pt 0.69 -1.22 -2.11; Pt -0.72 1.21 -2.11; Pt 2.01 1.16 -2.03; Pt -2.03 -1.17 -2.03; Pt 0.67 3.53 -2.10; Pt 3.39 -1.18 -2.10; Pt -0.69 -3.55 -2.09; Pt -3.42 1.17 -2.10"}, "other site 1": {"energy_over_the_lowest_site_eV": 0.02, "place": "an hcp hollow (above an atom of the second layer)", "nearest_neighbours_A": "3 Pt at 2.58", "height_over_the_clean_slab's_outermost_atom_A": 2.07, "most_displaced_atom_of_the_slab": "Pt, by 0.04 Å", "adatom's_Bader_charge_e": 0.83, "adatom's_Hirshfeld_moment_muB": 3.32, "cell's_moment_muB": 3.1, "change_in_the_work_function_eV": -1.07, "atoms_around_the_adatom_A": "Mo 0.00 0.00 0.00; Pt 1.38 0.80 -2.03; Pt 0.00 -1.59 -2.03; Pt -1.38 0.80 -2.03; Pt 2.72 -1.57 -2.05; Pt 0.00 3.14 -2.05; Pt -2.72 -1.57 -2.05"}}, "in_the_other_searches": {"PBEsol": {"lowest site": {"place": "an hcp hollow (above an atom of the second layer)", "nearest_neighbours_A": "3 Pt at 2.37", "size_of_the_adatom's_moment_muB": 0.0}, "saddle of the easiest hop": {"place": "a bridge", "nearest_neighbours_A": "2 Pt at 2.40, 1 Pt at 2.86", "size_of_the_adatom's_moment_muB": 2.13}}}, "clean_surface": {"work_function_eV": {"r²SCAN+rVV10": 5.59, "PBEsol": 5.6, "RPBE": 5.33}, "top_layer's_d_band_centre_from_the_Fermi_level_eV": {"r²SCAN+rVV10": {"Pt": -2.83}}}, "free_atom": {"moment_muB": {"r²SCAN+rVV10": 6.0, "PBEsol": 6.0, "RPBE": 6.0}}, "notes_on_the_results": {"doubts": ["The methods give the adatom unlike spins at its lowest site, with 3.4 μB in r²SCAN+rVV10, 0.0 μB in PBEsol and 3.0 μB in RPBE."]}, "run_times": ["r²SCAN+rVV10 relaxation of a bulk metal in the DFT code (1 atoms): 12 s on 8 vCPUs (AMD EPYC).", "r²SCAN+rVV10 relaxation of a clean slab (64 atoms): 517 s on 16 vCPUs (AMD EPYC).", "search for sites and paths on the learned potential PET-MAD-S v1.6.0 (65 atoms): 230 s on 8 vCPUs (AMD EPYC).", "r²SCAN+rVV10 single points that steer the search in the DFT code, 6 runs (65 atoms): 245 to 742 s each on 16 vCPUs (AMD EPYC, AMD EPYC 9755, Intel Xeon).", "search for sites and paths on the learned potential PET-OMat-S v1.0.0, corrected to the DFT points so far, 6 runs (65 atoms): 83 to 234 s each on 8 vCPUs (AMD EPYC).", "r²SCAN+rVV10 points that settle a minimum, and its search for lower states, in the DFT code, 2 runs (65 atoms): 535 to 633 s each on 16 vCPUs (AMD EPYC).", "r²SCAN+rVV10 points that settle a saddle, and its search for lower states, in the DFT code (65 atoms): 691 s on 16 vCPUs (AMD EPYC).", "r²SCAN+rVV10 single point of a clean slab, with the search for lower states, in the DFT code (64 atoms): 705 s on 16 vCPUs (AMD EPYC).", "r²SCAN+rVV10 states of a free atom in the DFT code (1 atoms): 34 s on 8 vCPUs (AMD EPYC).", "r²SCAN+rVV10 single points for the adatom's vibrations in the DFT code, 2 runs (65 atoms): 1,292 to 1,794 s each on 16 vCPUs (AMD EPYC 9755).", "PBEsol relaxation of a bulk metal in the DFT code (1 atoms): 8 s on 8 vCPUs (AMD EPYC).", "PBEsol relaxation of a clean slab, 2 runs (64 atoms): 18 to 175 s each on 16 vCPUs (AMD EPYC).", "PBEsol single point of a clean slab, with the search for lower states, in the DFT code (64 atoms): 294 s on 16 vCPUs (AMD EPYC).", "PBEsol states of a free atom in the DFT code (1 atoms): 10 s on 8 vCPUs (AMD EPYC).", "PBEsol points that settle a minimum, and its search for lower states, in the DFT code, 3 runs (65 atoms): 358 to 1,148 s each on 16 vCPUs (AMD EPYC).", "PBEsol points that settle a saddle, and its search for lower states, in the DFT code (65 atoms): 381 s on 16 vCPUs (AMD EPYC).", "PBEsol single points that steer the search in the DFT code, 3 runs (65 atoms): 108 to 416 s each on 16 vCPUs (AMD EPYC, Intel Xeon).", "RPBE relaxation of a bulk metal in the DFT code (1 atoms): 9 s on 8 vCPUs (AMD EPYC).", "RPBE relaxation of a clean slab, 2 runs (64 atoms): 16 to 211 s each on 16 vCPUs (AMD EPYC).", "RPBE single point of a clean slab, with the search for lower states, in the DFT code (64 atoms): 205 s on 16 vCPUs (AMD EPYC).", "RPBE states of a free atom in the DFT code (1 atoms): 9 s on 8 vCPUs (AMD EPYC).", "RPBE points that settle a minimum, and its search for lower states, in the DFT code, 2 runs (65 atoms): 226 to 272 s each on 16 vCPUs (AMD EPYC, AMD EPYC 9R45).", "RPBE points that settle a saddle, and its search for lower states, in the DFT code (65 atoms): 443 s on 16 vCPUs (Intel Xeon)."]}